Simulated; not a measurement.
{"reaction": "[HfMe4]2 → 2 HfMe4", "what": "Splitting the dimer of tetramethylhafnium, in the gas", "ligands": {"Me": "methyl"}, "about": "Each species is calculated as one uncharged molecule in vacuum, in its lowest form found, whatever its form in a real solid, liquid or vapour. Molecules are chosen to fill series, and some have never been made.", "series": ["Splitting the dimer of MMe4, in the gas", "Splitting the dimer of HfZ4, in the gas"], "method": {"program": "The DFT code, in Gaussian basis sets, with all electrons and scalar relativity (X2C).", "structures": "Shapes, conformers and spins were searched with the learned potential OrbMol-v2. The lowest few of each spin were then relaxed in PBE0-D3(BJ), which also gave the harmonic vibrations. That used x2c-TZVPPall on C and H, and the energies' basis on other atoms.", "energies": "Single points on those structures, each with a search for lower electronic states, in x2c-TZVPPall (quadruple zeta from K on) with added diffuse functions, and with no counterpoise correction. Open shells are unrestricted, and so is a singlet where that lowers it. Each species has the spin that is lowest in ωB97M-V, which is the main method. ωB97M(2) is a double hybrid.", "CCSD(T)": "On restricted Hartree–Fock orbitals, in x2c-TZVPPall, plus MP2's change on going to x2c-QZVPPall with added diffuse functions. Hf to Hg instead have cc-pwCVTZ-PP and cc-pwCVQZ-PP, with core potentials. The valence is correlated, with any shells just under it, and the rest is frozen. It isn't extrapolated to a complete basis.", "thermal_terms": "An ideal gas at 1 bar, of rigid rotors with PBE0-D3(BJ)'s unscaled harmonic vibrations. The entropy of modes under about 100 cm⁻¹ is damped by Grimme's formula. Only one conformer counts, so entropies and free energies of floppy molecules are rough. All the methods share these terms, and the spin–orbit shift.", "charges_and_bond_orders": "Intrinsic charges and spin populations come from the DFT code's own form of intrinsic atomic orbitals, and bond orders are Wiberg–Mayer indices in similar orbitals.", "spin_orbit_coupling": "Its shift is that of self-consistent two-component PBE0, in a triple-zeta basis with spin–orbit core potentials on heavy atoms. A light degenerate radical has its first-order lowering instead, and a free F, Cl or Br atom has its hydride's shift plus that lowering (an atom's from the DFT code's built-in PBE atom)."}, "check_against_measurements": "This reaction counts as unchecked, as the check had too few cases like it. On 20 measured enthalpies of splitting dimers (halides of Li, Na, K, Al, Ga, In, Sn and Fe, and Al2Me6), ωB97M-V is off by a mean of 5 kJ/mol (3.1%), and passes the marks that were set beforehand.", "check_of_the_search": "Of 139 random reactions that were searched again, with 2.5 times the effort and other random starts, 0 of 263 species and 2 of 32 saddles came out over 4 kJ/mol lower. The largest fall in a barrier was 41 kJ/mol (13%). The reaction enthalpies moved by a mean of 0.1 kJ/mol (0.04%). That leaves out 1 whose repeat hadn't ended.", "products_less_reactants": {"enthalpy_at_298_K_kJ_per_mol": {"ωB97M-V": 40.4, "PBE0-D3(BJ)": 33.5, "r²SCAN-D4": 31.6, "ωB97M(2)": 53.8, "CCSD(T)": 51.2}, "agreement": "The 5 values agree on its sign. They span 22 kJ/mol, or 55% of ωB97M-V's.", "its_parts_kJ_per_mol": {"ωB97M-V electronic energy": 52.5, "spin–orbit shift": -0.8, "PBE0-D3(BJ) zero-point energy": -16.9, "heating to 298 K": 5.7}, "PBE0-D3(BJ)_entropy_at_298_K_J_per_mol_K": 204, "ωB97M-V_Gibbs_energy_at_1_bar_kJ_per_mol": {"298 K": -20, "500 K": -60, "700 K": -98}, "D3(BJ)_dispersion's_part_of_PBE0's_value_kJ_per_mol": 34.2}, "ceilings_on_the_rate": {"method": "A rough ceiling, as no path was searched: the equilibrium constant, times the rate at which the two products would rejoin if every collision of hard spheres 5 Å across did so, and at most kT/h. A barrier to rejoining, a change of spin or the need to line up makes the real rate lower, perhaps by powers of ten. It's the forward rate alone, in the high-pressure limit, so a small molecule at a reactor's pressure can be far slower, and a surface far faster. The rates aren't checked against measurements, and an error of 10 kJ/mol changes one 8-fold at 300 °C. The methods share their entropies, whose error can be tenfold too, and isn't in the spread.", "200 °C": "In every method it's at the cap that kT/h sets, 10^13.0 per s, so the energies don't limit it.", "300 °C": "In every method it's at the cap that kT/h sets, 10^13.1 per s, so the energies don't limit it.", "400 °C": "In every method it's at the cap that kT/h sets, 10^13.1 per s, so the energies don't limit it."}, "species": [{"species": "[HfMe4]2", "name": "tetramethylhafnium dimer", "formula": "C8H24Hf2", "spin": "singlet", "starts_relaxed": {"by the learned potential": 56, "by DFT, until clearly higher": 3}, "in_PBE0-D3(BJ)": {"bonds_to_the_centre": [{"ligand": "Me", "count": 4, "distances_Å": {"Hf–C": 2.204}, "bond_order": 0.86, "relaxed_force_constant_N_per_m": 190, "ligand's_intrinsic_charge_e": -0.37}, {"ligand": "Me", "count": 2, "binds": "bridging", "distances_Å": {"Hf–C": [2.366, 2.426]}, "sum_of_those_bonds'_orders": 0.94, "ligand's_intrinsic_charge_e": -0.31}, {"ligand": "Me", "count": 2, "distances_Å": {"Hf–C": 2.215}, "bond_order": 0.84, "relaxed_force_constant_N_per_m": 183, "ligand's_intrinsic_charge_e": -0.38}], "angles_degrees": {"C–Hf–C": [75, 80, 93, 97, 99, 102, 109, 114, 136, 152]}, "distance_between_the_centres_Å": 3.172, "bond_order_between_the_centres": 0.13, "centre's_charge_e": {"intrinsic": 1.42, "Bader": 2.3}, "dipole_moment_D": 2.43, "highest_filled_level_eV": -7.12, "orbital_gap_eV": 5.91, "zero_point_energy_kJ_per_mol": 725.0, "entropy_at_298_K_J_per_mol_K": 665, "strongest_harmonic_infrared_bands_[cm⁻¹,km/mol]": [[497, 109], [524, 118], [531, 78], [672, 68], [1176, 144]], "atoms_Å": "Hf 0.000 0.000 0.000; C -2.871 0.701 -2.571; H -3.535 -0.171 -2.537; H -2.977 1.220 -1.613; H -3.259 1.377 -3.344; C 1.344 0.260 -1.930; H 1.837 1.219 -1.752; H 1.876 -0.496 -1.314; H 1.635 -0.029 -2.952; C -0.765 -0.966 -4.968; H -0.837 -0.248 -5.794; H 0.126 -1.577 -5.148; H -1.635 -1.630 -5.037; C -0.118 2.160 -3.694; H 0.872 2.173 -4.164; H -0.832 2.543 -4.436; H -0.092 2.879 -2.868; Hf -0.796 0.147 -3.066; C -1.877 -0.616 1.001; H -1.915 -0.122 1.982; H -2.774 -0.313 0.451; H -1.957 -1.694 1.181; C -0.259 2.174 0.246; H -0.643 2.381 1.253; H -0.964 2.625 -0.461; H 0.689 2.716 0.140; C -0.797 -1.678 -1.561; H -0.337 -2.078 -2.489; H -1.844 -1.991 -1.564; H -0.315 -2.291 -0.783; C 1.536 -0.719 1.407; H 1.992 -1.683 1.159; H 1.080 -0.822 2.399; H 2.349 0.012 1.497"}}, {"species": "HfMe4", "name": "tetramethylhafnium", "formula": "C4H12Hf", "spin": "singlet", "starts_relaxed": {"by the learned potential": 16, "by DFT, until clearly higher": 1}, "in_PBE0-D3(BJ)": {"bonds_to_the_centre": [{"ligand": "Me", "count": 4, "distances_Å": {"Hf–C": 2.198}, "bond_order": 0.89, "relaxed_force_constant_N_per_m": 195, "ligand's_intrinsic_charge_e": -0.39}], "angles_degrees": {"C–Hf–C": [109, 110]}, "centre's_charge_e": {"intrinsic": 1.57, "Bader": 2.31}, "dipole_moment_D": 0.0, "highest_filled_level_eV": -7.42, "orbital_gap_eV": 7.04, "zero_point_energy_kJ_per_mol": 354.0, "entropy_at_298_K_J_per_mol_K": 434, "strongest_harmonic_infrared_bands_[cm⁻¹,km/mol]": [[447, 31], [539, 257], [1172, 133], [1415, 35], [3087, 83]], "atoms_Å": "Hf 0.000 0.000 0.000; C 0.680 -1.309 -1.630; H 1.168 -0.739 -2.430; H -0.154 -1.857 -2.086; H 1.402 -2.054 -1.276; C 0.588 -0.868 1.932; H 0.785 -1.944 1.854; H 1.500 -0.400 2.325; H -0.194 -0.736 2.690; C -2.189 0.193 -0.076; H -2.677 -0.462 0.656; H -2.586 -0.071 -1.063; H -2.514 1.218 0.141; C 0.917 1.986 -0.217; H 1.293 2.364 0.742; H 0.199 2.724 -0.596; H 1.764 1.971 -0.913"}}], "notes_on_the_results": {"remarks": ["The dimer is bridged by 2 Me."]}, "run_times": ["search over shapes, conformers and spins, with the learned potential OrbMol-v2, 2 runs (17 to 34 atoms): 60 to 626 s each on 4 vCPUs (AMD EPYC).", "PBE0-D3(BJ) relaxations and vibrations, in the DFT code (34 atoms): 1,369 s on 16 vCPUs (AMD EPYC).", "single points in four functionals, with PBE0's charges and bond orders, in the DFT code (34 atoms): 353 s on 16 vCPUs (AMD EPYC).", "PBE0-D3(BJ) relaxations and vibrations, in the DFT code (17 atoms): 329 s on 8 vCPUs (AMD EPYC).", "single points in four functionals, with PBE0's charges and bond orders, in the DFT code (17 atoms): 122 s on 8 vCPUs (AMD EPYC).", "PBE0 single points without and with spin–orbit coupling, in the DFT code (34 atoms): 32 s on 16 vCPUs (AMD EPYC).", "CCSD(T) in a triple-zeta basis, and MP2 in a quadruple-zeta one, in the DFT code (34 atoms): 110 s on one H200.", "PBE0 single points without and with spin–orbit coupling, in the DFT code (17 atoms): 12 s on 4 vCPUs (AMD EPYC).", "CCSD(T) in a triple-zeta basis, and MP2 in a quadruple-zeta one, in the DFT code (17 atoms): 122 s on 16 vCPUs (AMD EPYC)."]}